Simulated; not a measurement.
{"formula": "CaIrSn", "space_group": "Pnma", "property": "Bader charges", "method": {"name": "r²SCAN, with Bader's analysis of the density", "program": "our DFT code", "known_error": "In our tests on over 100 crystals, our DFT code's and VASP's mean charges of an element differed by 0.01 e in the median, and by about 0.3 e at most, in perchlorates, where our DFT code's match a calculation with all the electrons."}, "notes": ["A Bader charge is not an oxidation state: in a salt it's usually smaller, and in an alloy it also counts how the atoms share the space.", "Our own script averages the atoms' charges, and gives any maximum of the density on a bond between two like atoms of a non-metal or metalloid to those atoms.", "Electrons between the atoms, as in an electride, count as an atom's unless the density has a maximum there.", "The values leave out spin–orbit coupling."], "values": {"mean_charges_e": {"Ca": 1.38, "Ir": -1.64, "Sn": 0.26}, "mean_basin_volumes_Å3": {"Ca": 13.5, "Ir": 29.5, "Sn": 22.2}}, "structure": {"cell": {"a": 7.299, "b": 4.503, "c": 7.937}, "sites": [["Ca", "4c", 0.0198, 0.25, 0.1807], ["Ir", "4c", 0.288, 0.25, 0.8905], ["Sn", "4c", 0.1607, 0.25, 0.5735]], "relaxed_in": "r²SCAN", "starting_structure": "a calculated one from the Open Quantum Materials Database"}, "ground_state": {"method": "r²SCAN", "program": "our DFT code", "energy_above_hull_meV_per_atom": 1, "magnetic_order": "none"}, "run_times": {"this_property": ["Our DFT code, r²SCAN single point with Bader charges (12 atoms, 320 k-points): 40 s on 4 vCPUs (AMD EPYC)."]}}